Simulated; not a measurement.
{"formula": "ZnTiO3", "space_group": "R3c", "property": "lattice thermal conductivity", "of": {"temperature_K": 600}, "method": {"name": "the phonons' Boltzmann equation with three-phonon, four-phonon and isotope scattering, and wave-like tunnelling between branches, on forces from r²SCAN", "program": "The DFT code, phono3py 4.13 and FourPhonon 1.3, with our own scripts for the force constants", "known_error": "In our test of r²SCAN near 300 K on 7 crystals with such strongly damped phonons, it was typically a factor of 1.4 from the measured value, and mostly too low."}, "notes": ["The crystal is taken as perfectly ordered, and any mixing of its elements on one kind of site, as in a solid solution, would usually lower the conductivity, and greatly if their masses differ widely.", "The conductivity is a mean over directions, for the perfect lattice as it is at 0 K, whether or not that survives to this temperature.", "The force constants were fitted to the forces in 142 randomly displaced supercells, with Born charges found by perturbation theory with r²SCAN.", "The strongest bonds set the cubic forces' share, which says little of a loosely held atom.", "The carriers' medians are weighted by the heat that each mode carries, and that of the free path needn't be the product of the other two. These medians follow whichever modes still carry the heat, so more scattering can raise them.", "Branches are counted from the lowest at each wavevector.", "The phonons' mesh has 1,089 wavevectors, and a listed mode's share of the heat is that of all its equivalent wavevectors together. The modes nearest Γ also stand for the longer waves that the mesh misses, so their shares, and those of the lowest frequencies, depend on the mesh. The four-phonon rates are sampled at random, so the lifetime and share of a mode that is scattered mostly that way can be far off.", "Tunnelling between branches is in the conductivity, and is left out of the shares of the heat and of the medians. Tunnelling isn't calculated again for any figure in grains, with one isotope or without four-phonon scattering.", "The grains' walls are taken to scatter every phonon.", "Wavevectors q are in the reciprocal axes of the conventional cell.", "The remaining notes are on the crystal's structure and ground state.", "A real form can lie above another if it is made at high pressure or temperature. DFT can also misrank two forms, as r²SCAN puts rutile above anatase, and hcp Co above bcc.", "In a wide-gap oxide of Ti, V, Nb, Ta, Mo or W, the gap in r²SCAN is typically 0 to 15% below the measured edge of absorption, by our tests."], "caution": "Some of these results are doubtful; see the notes after them.", "values": {"conductivity_W_per_m_K": 3.0, "conductivity_by_axis_W_per_m_K": {"a": 2.9, "b": 2.9, "c": 3.1}, "isotopically_pure_conductivity_W_per_m_K": 3.0, "conductivity_in_100_nm_grains_W_per_m_K": 2.5, "lattice_thermal_diffusivity_mm2_per_s": 0.79, "isochoric_heat_capacity_MJ_per_m3_K": 3.75, "heat_carriers": {"median_free_path_nm": 14, "median_speed_km_per_s": 3.6, "median_lifetime_ps": 3.5, "percent_of_heat_capacity_that_carries_half_the_heat": 0.41}, "frequency_below_which_heat_is_carried_cm-1": {"50%": 71, "90%": 307}, "percent_of_heat_by_frequency_cm-1": {"0 to 50": 20, "50 to 100": 46, "100 to 150": 11, "150 to 200": 4, "200 to 250": 6, "250 to 300": 4, "300 to 350": 3, "350 to 400": 2, "400 to 450": 1, "over 450": 4}, "percent_of_heat_by_branch": {"1": 18, "2": 27, "3": 29, "4": 1, "5": 1, "6": 2, "7 to 30": 22}, "modes_that_carry_the_most_heat": [{"branch": 3, "at": "q = (1/11, 0, 0)", "equivalent_wavevectors": 6, "frequency_cm-1": 55, "speed_km_per_s": 7.9, "lifetime_ps": 10, "percent_of_heat": 11.1}, {"branch": 3, "at": "q = (0, 0, 1/3)", "equivalent_wavevectors": 2, "frequency_cm-1": 59, "speed_km_per_s": 7.1, "lifetime_ps": 14, "percent_of_heat": 5.4}, {"branch": 2, "at": "q = (1/11, 0, 1/3)", "equivalent_wavevectors": 6, "frequency_cm-1": 44, "speed_km_per_s": 4.0, "lifetime_ps": 16, "percent_of_heat": 4.5}, {"branch": 2, "at": "q = (1/11, 0, 0)", "equivalent_wavevectors": 6, "frequency_cm-1": 27, "speed_km_per_s": 4.0, "lifetime_ps": 12, "percent_of_heat": 3.3}, {"branch": 1, "at": "q = (1/11, 0, 0)", "equivalent_wavevectors": 6, "frequency_cm-1": 26, "speed_km_per_s": 3.7, "lifetime_ps": 13, "percent_of_heat": 3.2}, {"branch": 3, "at": "q = (1/11, 0, 1/3)", "equivalent_wavevectors": 6, "frequency_cm-1": 79, "speed_km_per_s": 6.9, "lifetime_ps": 3.7, "percent_of_heat": 3.1}, {"branch": 3, "at": "q = (0, 1/11, 1/3)", "equivalent_wavevectors": 6, "frequency_cm-1": 77, "speed_km_per_s": 6.7, "lifetime_ps": 3.6, "percent_of_heat": 2.9}, {"branch": 1, "at": "q = (0, 1/11, 1/3)", "equivalent_wavevectors": 6, "frequency_cm-1": 42, "speed_km_per_s": 3.8, "lifetime_ps": 11, "percent_of_heat": 2.7}], "heat_capacity_weighted_anharmonic_linewidth_percent_of_frequency": 7.5, "cubic_forces_at_classical_thermal_displacements_percent_of_harmonic": 22, "four_phonon_percent_of_heat_carrying_phonons_scattering": 18, "tunnelling_percent_of_conductivity": 30}, "structure": {"cell": {"a": 5.083, "c": 13.752}, "sites": [["Zn", "6a", 0, 0, 0], ["Ti", "6a", 0, 0, 0.2204], ["O", "18b", 0.0429, 0.3434, 0.2829]], "relaxed_in": "r²SCAN", "starting_structure": "a calculated one from the Materials Project"}, "ground_state": {"method": "r²SCAN", "program": "dft", "energy_above_hull_meV_per_atom": 35, "magnetic_order": "none"}, "notes_on_the_results": {"notes": ["The conductivity would be 16% higher without four-phonon scattering, and unchanged in the relaxation-time approximation.", "Our own correction for the longest sound waves, which phono3py's mesh samples poorly, gives 12% of the conductivity.", "At 600 K its phonons are strongly damped. Heat then also shifts their frequencies, which is left out, and can change the value by a third or more.", "A separate calculation of its harmonic spectrum, by frozen waves, found no imaginary mode at its own wavevectors.", "The remaining notes are on the crystal's structure and ground state.", "Another structure of this formula, one from the Materials Project in space group R-3, lies 26 meV per atom below the crystal."]}, "run_times": {"this_property": ["Drawing of randomly displaced supercells: 1 s on 4 vCPUs (Intel Xeon).", "r²SCAN single point, 124 runs: from 8 s (30 atoms, 9 k-points) to 20 s (40 atoms, 12 k-points) on 4 vCPUs (AMD EPYC), summing to 30 min.", "r²SCAN single point, 22 runs (50 atoms, 12 k-points): 6 to 14 s each on 16 vCPUs, summing to 3.1 min.", "r²SCAN DFPT permittivity and Born charges with their ground state (10 atoms, 108 k-points, 108-point k-mesh for the density and further k-points of its own for the field's response): 12 s on 4 vCPUs (Intel Xeon 6975P-C).", "phono3py and FourPhonon, phonon Boltzmann transport with three-phonon scattering and randomly sampled four-phonon processes, after a fit of force constants to given forces (10 atoms, 1,089 three-phonon q-points): 3.8 min on 16 vCPUs (AMD EPYC).", "Together these used 3.9 vCPU-hours."]}}